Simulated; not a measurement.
{"formula": "V2Co", "space_group": "P4_2/mnm", "property": "electric field gradients and quadrupole couplings", "method": {"name": "r²SCAN", "program": "dft", "known_error": "In our tests on 74 crystals, none a known magnet or with a U, 83 quadrupole couplings lay typically 10% from the measured ones, but small ones can be far off, and in four salts with nearly degenerate d orbitals Fe's Mössbauer splittings were mostly 1.6 to 3 times too large."}, "notes": ["The gradients are for atoms at rest. Vzz is the tensor's principal value of largest size. A coupling is the size of eQVzz/h, for the isotope's tabulated quadrupole moment Q (Stone, IAEA, INDC(NDS)-0833, 2021). A site's number counts its element's sites in the structure's order.", "The gradients are those of the magnetic state, whose order, uneven filling of the orbitals or slight distortion can give a site a gradient or an asymmetry that the structure's symmetry forbids. Where it makes a site's atoms differ, the largest is given. An NQR line leaves out the hyperfine field of that order, which would split it.", "The remaining notes are on the crystal's structure and ground state.", "r²SCAN puts the magnetic metals Cr, Fe and Co too low in energy beside many of their compounds, so one that has been made can seem unstable, most of all where that element is among its competing phases."], "caution": "Some of these results are doubtful; see the notes after them.", "values": {"sites": {"V1": {"Vzz_1e21_V_per_m2": -1.46, "asymmetry": 0.13, "Vzz_axis": "along c", "isotope": "51V", "quadrupole_coupling_size_MHz": 1.83, "highest_NQR_line_MHz": 0.392}, "V2": {"Vzz_1e21_V_per_m2": 2.65, "asymmetry": 0.01, "Vzz_axis": "at right angles to c (towards a neighbouring V)", "isotope": "51V", "quadrupole_coupling_size_MHz": 3.33, "highest_NQR_line_MHz": 0.714}, "V3": {"Vzz_1e21_V_per_m2": 4.07, "asymmetry": 0.25, "Vzz_axis": "towards a neighbouring V", "isotope": "51V", "quadrupole_coupling_size_MHz": 5.11, "highest_NQR_line_MHz": 1.09}, "Co1": {"Vzz_1e21_V_per_m2": 2.21, "asymmetry": 0.52, "isotope": "59Co", "quadrupole_coupling_size_MHz": 22.5, "highest_NQR_line_MHz": 4.68}, "Co2": {"Vzz_1e21_V_per_m2": 0.63, "asymmetry": 0.97, "isotope": "59Co", "quadrupole_coupling_size_MHz": 6.38, "highest_NQR_line_MHz": 1.23}}}, "structure": {"cell": {"a": 8.887, "c": 4.58}, "sites": [["V", "4f", 0.393, 0.393, 0], ["V", "8i", 0.1262, 0.4641, 0], ["V", "8j", 0.1796, 0.1796, 0.2522], ["Co", "2a", 0, 0, 0], ["Co", "8i", 0.0685, 0.7429, 0]], "relaxed_in": "r²SCAN", "starting_structure": "a calculated one from the Open Quantum Materials Database"}, "ground_state": {"method": "r²SCAN", "program": "dft", "energy_above_hull_meV_per_atom": 27, "magnetic_order": "antiferromagnetic"}, "notes_on_the_results": {"notes": ["By Löwdin's projections, V1's d orbitals hold 3.99 electrons, and dxy + dx²−y² − (dxz + dyz)/2 − dz² is +0.12, with z along the axis of Vzz; V2's d orbitals hold 4.02 electrons, and dxy + dx²−y² − (dxz + dyz)/2 − dz² is −0.32, with z along the axis of Vzz; V3's d orbitals hold 4.05 electrons, and dxy + dx²−y² − (dxz + dyz)/2 − dz² is −0.35, with z along the axis of Vzz. These counts move charge from anions to cations, so they compare only between sites with like neighbours, and to about 0.03 electron. A positive imbalance makes Vzz more positive, but uneven p orbitals, which aren't counted, often outweigh it.", "At Co1 and Co2, a coarser mesh of k-points may change the gradient by up to a quarter, or by 0.04 × 10²¹ V/m² where it is small.", "Where the asymmetry is near 1, Vzz's sign and axis say little.", "The remaining notes are on the crystal's structure and ground state.", "DFT often gives a metal weak moments that the real one lacks, so this one's may not be real."]}, "run_times": {"this_property": ["r²SCAN single point with electric field gradients, 2 runs (30 atoms, spin-polarised): 5.7 min (160 k-points) and 8.0 min (256 k-points) on 16 vCPUs (Intel Xeon).", "r²SCAN single point (30 atoms, 252 k-points, spin-polarised): 5.2 min on 16 vCPUs (Intel Xeon).", "Together these used 5.0 vCPU-hours."]}}